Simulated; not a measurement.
{"formula": "K2YNb5O15", "space_group": "Cmmm", "property": "electric field gradients and quadrupole couplings", "method": {"name": "r²SCAN", "program": "dft", "known_error": "In our tests on 74 crystals, 83 quadrupole couplings of various elements lay typically 10% from the measured ones, and within 25% four times in five, though small ones can be far off."}, "notes": ["The gradients are for atoms at rest. Vzz is the tensor's principal value of largest size. A coupling is the size of eQVzz/h, for the isotope's tabulated quadrupole moment Q (Stone, IAEA, INDC(NDS)-0833, 2021). A site's number counts its element's sites in the structure's order.", "The remaining notes are on the crystal's structure and ground state.", "The gap in r²SCAN is typically 20 to 30% too narrow, by our tests."], "values": {"sites": {"K": {"Vzz_1e21_V_per_m2": 1.84, "asymmetry": 0.53, "isotope": "39K", "quadrupole_coupling_size_MHz": 2.68, "highest_NQR_line_MHz": 1.4}, "Y": {"Vzz_1e21_V_per_m2": 9.08, "asymmetry": 0.43}, "Nb1": {"Vzz_1e21_V_per_m2": -4.49, "asymmetry": 0.02, "Vzz_axis": "along c (towards a neighbouring O)", "isotope": "93Nb", "quadrupole_coupling_size_MHz": 34.8, "highest_NQR_line_MHz": 5.8}, "Nb2": {"Vzz_1e21_V_per_m2": -8.46, "asymmetry": 0.1, "Vzz_axis": "towards a neighbouring O", "isotope": "93Nb", "quadrupole_coupling_size_MHz": 65.4, "highest_NQR_line_MHz": 10.9}, "O1": {"Vzz_1e21_V_per_m2": -0.69, "asymmetry": 0.34, "isotope": "17O", "quadrupole_coupling_size_MHz": 0.429, "highest_NQR_line_MHz": 0.126}, "O2": {"Vzz_1e21_V_per_m2": -2.19, "asymmetry": 0.33, "isotope": "17O", "quadrupole_coupling_size_MHz": 1.36, "highest_NQR_line_MHz": 0.399}, "O3": {"Vzz_1e21_V_per_m2": 2.96, "asymmetry": 0.02, "isotope": "17O", "quadrupole_coupling_size_MHz": 1.83, "highest_NQR_line_MHz": 0.55}, "O4": {"Vzz_1e21_V_per_m2": -3.08, "asymmetry": 0.59, "isotope": "17O", "quadrupole_coupling_size_MHz": 1.91, "highest_NQR_line_MHz": 0.541}, "O5": {"Vzz_1e21_V_per_m2": -3.25, "asymmetry": 0.78, "isotope": "17O", "quadrupole_coupling_size_MHz": 2.01, "highest_NQR_line_MHz": 0.551}, "O6": {"Vzz_1e21_V_per_m2": 0.37, "asymmetry": 0.38, "isotope": "17O", "quadrupole_coupling_size_MHz": 0.227, "highest_NQR_line_MHz": 0.066}}}, "structure": {"cell": {"a": 10.312, "b": 15.271, "c": 3.918}, "sites": [["K", "4i", 0, 0.2995, 0], ["Y", "2a", 0, 0, 0], ["Nb", "2c", 0.5, 0, 0.5], ["Nb", "8q", 0.1891, 0.1296, 0.5], ["O", "2b", 0.5, 0, 0], ["O", "4f", 0.25, 0.25, 0.5], ["O", "4h", 0.128, 0, 0.5], ["O", "4j", 0, 0.1617, 0.5], ["O", "8p", 0.1639, 0.1162, 0], ["O", "8q", 0.1346, 0.4073, 0.5]], "relaxed_in": "r²SCAN", "starting_structure": "a calculated one from the Materials Project"}, "ground_state": {"method": "r²SCAN", "program": "dft", "energy_above_hull_meV_per_atom": 17, "magnetic_order": "none"}, "notes_on_the_results": {"notes": ["By Löwdin's projections, Nb1's d orbitals hold 2.99 electrons, and dxy + dx²−y² − (dxz + dyz)/2 − dz² is −0.04, with z along the axis of Vzz; Nb2's d orbitals hold 3.02 electrons, and dxy + dx²−y² − (dxz + dyz)/2 − dz² is −0.08, with z along the axis of Vzz. These counts move charge from anions to cations, so they compare only between sites with like neighbours, and to about 0.03 electron. A positive imbalance makes Vzz more positive, but uneven p orbitals, which aren't counted, often outweigh it."]}, "run_times": {"this_property": ["r²SCAN single point with electric field gradients (23 atoms, 120 k-points): 16 s on 4 vCPUs (AMD EPYC).", "r²SCAN single point (23 atoms, 120 k-points): 27 s on 4 vCPUs (AMD EPYC).", "Together these used 2.9 vCPU-minutes."]}}